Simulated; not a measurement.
{"film": "Ir", "face": "Ir(100)", "precursor": "Ir(acac)3", "co_reactants": ["SiH4"], "abbreviations": {"Hacac": "acetylacetone (enol), C5H8O2", "acac": "acetylacetonate, C5H7O2"}, "about": "A calculated cycle of thermal atomic layer deposition (ALD), in growth on one face of the film itself, so it says nothing of nucleation on another material. Its values are calculated, and use a measurement only where they say so. The precursor and the process may never have been tried, and volatility wasn't calculated. * marks an adsorbed species, (g) a gas and (s) a solid. Formulas show which atoms are joined, and no multiple bonds.", "caveat": "In rev-vdW-DF2's tests of this slab with Cl, CO and an adatom, a finer k-mesh than the energies' moved an energy of adsorption by up to 0.009 eV (0.5%), a wider cell (where the site was the same) by 0.02 eV (0.9%), and more held layers by 0.06 eV (3.3%), where the percentages are of those energies' mean size. This face is as it was cut. A real clean Ir(100) takes on a denser, nearly hexagonal top layer, which many adsorbates undo, and which wasn't calculated.", "series": ["Thermal ALD on Ir(100) with SiH4, in which the metal's precursor changes", "Thermal ALD on Ir(100) from Ir(acac)3, in which the co-reactant changes", "Thermal ALD from Ir(acac)3 and SiH4, in which the film or its face changes"], "conditions": "Ir(acac)3 at 10 Pa for 2 s, then SiH4 at 100 Pa for 10 s, each followed by 5 s in vacuum.", "method": {"slab": "The slab was cut from the crystal at rev-vdW-DF2's lattice (a = 3.859 Å), and is 7.7 Å thick, with its lowest 60% of atoms held. In rev-vdW-DF2 its surface energy is 22% above that of the lowest face that was tried, (111).", "dft": "Plane-wave PAW DFT in our DFT code. Each adsorbed fragment and each step was calculated alone on a slab about 11 to 14 Å wide. Learned potentials proposed poses and paths, and rev-vdW-DF2 gave the structures and the adsorbates' harmonic vibrations. r²SCAN+rVV10, optB88-vdW and RPBE are single points on those. optB88-vdW is close kin to rev-vdW-DF2, so their agreement shows little. RPBE has no dispersion, and can leave a molecule unbound on those structures, which acts as a false barrier to its landing, so its kinetics means little for bulky precursors.", "network": "The steps were listed by rule: the loss of each ligand, the scissions of small fragments, chosen transfers of H and of ligands, and the ways to volatile products. A step outside that list may be faster. A metal complex or silane that any of our cycles doses is taken only in the pose in which it lands, even where a step makes it on the face. Some have a form that is lower by 0.2 to about 2 eV, so such a step can be far too slow. A larger ligand breaks down only by the one or two routes that a rough search with the learned potential PET-MAD found easiest, and takes H in one order. That choice matters: for one Ru precursor, adding other cycles' carbon fragments cut the growth 7 to 600 times, and the precursor's own deposition thousands of times.", "rates": "Harmonic transition-state theory, on the adsorbates' own modes less a saddle's lowest, with those under 50 cm⁻¹ raised to that, and ideal gases with their full entropy. There's no tunnelling, and equivalent paths count once. Diffusion and a molecule's landing in its adsorbed state are assumed to have no barrier. An atom joins or leaves a solid, with no barrier, as a bare adatom. On a flat face a lone one usually lies well above the solid, so the last ligand may leave more easily at a real step or island. A metal atom can also do so with one of the face's O, as at a kink, and in a further run with one halogen. Either can give etching, which may or may not be real. Where DFT's layers of a compound film's own elements, or of Al or Zn, gather into islands, atoms also pass straight between those and the solids, which can speed etching as well as growth, though a step's values are a lone adatom's. Other atoms first have to leave theirs.", "simulation": "Our own mean-field rate equations, with 15 sites a nm² and nothing fitted to measurements, ran from the clean face for up to 100 cycles. Residues can go on building up for thousands, so even a growth that isn't marked as still changing may later fall, or stop. By-products never return, one with a metal, Si or B but no C or H leaves no faster than its vapour pressure in that functional allows (where it isn't also a reactant, and the calculated solids and 100 Pa of O2 can make it up; RPBE's is often many powers of ten above the others', and can give false etching), and the face keeps its structure. In a cycle, residues stay on top and block the face, and a solid that their chemical potentials favour is only noted. The precursor was also run by itself, on the steps that all its cycles on this face share, and once more with its metal's carbides, nitrides, oxides and phosphides free to grow and one atomic layer of the film within reach. Any carbon of its own can also become graphite, with no barrier, in a third such run, and in no other. In those three its own O, and its N except on a nitride, are crowded as its other fragments are. No other solid has a surface of its own, so the model can miss the growth of an oxide that ends a real window. The cycles ended sooner only where they repeated exactly, or were very slow to integrate. Any others are marked as still changing if their deposit varied by over 5% plus 0.005 atoms a nm² in the last 30, unless they swing. A swing's mean can depend on the time steps. Si or B that nothing takes up stays adsorbed, so its dose limits itself by assumption. Bare foreign adatoms that are under 1e-20 a site name no solid, unless the face also holds islands of them, or bare carbon chains.", "crowding": "A fragment's binding weakens as in DFT's layers of it, or of one with the same two or more atoms other than H, and steeply beyond the densest, which a small cell can make too sharp for a large ligand. Any other, and NH3, is raised by the layer's spreading pressure times its van der Waals footprint, and if it's volatile by at most its binding. Any attraction in DFT's layers is left out, unless single atoms gather into islands. A gas with a calculated vapour pressure counts as volatile above 1e-4 Pa, a sharp switch that can itself start or stop the growth. Only this cycle's own layers lend their curves, so another cycle on this face may crowd the same fragment differently. A molecule that may lie on top of the layer takes almost no room, so one that evaporates slowly can pile up past a layer. A metal complex's saddle is raised as its reactants are, and any other by the mean of its two sides. There are no hydrogen bonds between unlike species, so NH3 and H2O are hindered too much. In 5678 of our rev-vdW-DF2 calculations of a fragment or a saddle in a layer of another, made after this rule was chosen, the mean rise was 0.52 eV, and 0.80 eV by this rule, whose mean error was 0.50 eV (77% of the rises' mean size). 40% of those layers were of O, CO, Cl or F, and 75% on pure metals. A full layer can jam, since a step's products need their whole size in it, which can give a false lack of growth. Growth can be very sensitive to those sizes: making one residue 7% smaller cut one cycle's a hundredfold, and giving fragments that differ only in H their own sizes, in place of one, moved some onsets by over 200 K, in several functionals alike. The model also assumes that H crowds only H, that bare metal atoms crowd only each other, that a co-reactant's own O, N, halogen, Si, B, Al or Zn species crowd only each other (but for O beside a halide or oxide precursor), and that all the rest crowd each other. In DFT's layers those groups do crowd each other. The assumption stands in for a real layer's defects and for reactions on top of it, so the groups' amounts can add up to more than a real face holds. One further run has a single group. Where a layer was calculated in two cells, and its lone fragment binds more strongly in the wider one than in the narrower, that gain is left out, as is any smaller repulsion."}, "checks_against_measurements": ["This model missed our pass mark against published processes (70% of each outcome right, and temperatures within 50 K, better than guessing their median and 75% in order). So did an earlier version, whose cases guided its changes. It ran at its own doses, on flat faces, and is fitted to no case, but wasn't built blind to any. Growth counted, self-limited or not, at any temperature that the paper tried, unless one foreign solid stayed favoured. The figures are rev-vdW-DF2's. Its new cases are too few for a pass. Of 6 processes that grew the metal, it grew it in 3, but all of those are just old cases with one more dose. In 6 that grew an oxide or a nitride, it grew no metal, but nothing else either. For 7 precursors, its temperatures of decomposition were a mean 219 K from the published ones (42% of the absolute temperature; +162 K with its sign), or 120 K (23%; +40 K) if their carbon can become graphite, against 85 K for guessing their median. Many of the published ones are only upper bounds, and one is disputed. On the old cases, which are no test of the changes, it grew the metal in 19 of the 24 that did (RPBE in 4, and rev-vdW-DF2 in 2 if every adsorbate crowds every other), and wrongly in 3 of the 11 that didn't. It was off by 78 K (16%; +58 K) in 18 lowest reported temperatures of growth, against 47 K for guessing, and by 267 K (50%; +255 K) in 8 of decomposition, or 126 K (24%; +37 K) with graphite, against 86 K. Temperatures outside 50 to 650 °C count as those ends, and without graphite 9 of the 15 precursors didn't decompose below 650 °C. Most of the processes that grew the metal burn the ligands of Ru, Rh or Ir, and none confirms the model's growth from a chloride, or of a silicide or an aluminide.", "The model also missed our pass mark on published processes for Co, Cu, Ni, Pt, W and four nitrides, with no silicide or aluminide among them. They were listed beforehand, but the model was then changed after runs on closely related cycles, and a few weren't calculated. In rev-vdW-DF2 it grew the metal in 13 of 15 that did (7 if every adsorbate crowds every other, and 4 in RPBE), though two of those were only a Cu precursor's own decomposition. The count stayed at 13 until more of nitrogen's steps were added, which made it 14, but that came after these results had been seen, so the gain is no test. It grew the metal in just 2 of 12 more that had been set aside as poorer tests. It grew a conducting nitride in 2 of 10 that did, and only from 450 °C. Of 28 that gave an oxide, another nitride or nothing, it wrongly grew the conductor in 11 (4 with that crowding), and nothing in 14. With O₂ or O₃ as the only co-reactant, all 12 processes of Co, Cu, Ni and W really gave oxides, but it gave the metal in 7. It was off by a mean 122 K (23% of the absolute temperature; +89 K with its sign) in 11 lowest reported temperatures of growth, most of all on the nitrides, against 79 K for guessing their median. In 11 temperatures of decomposition, many only bounds and none on Cu or Ni, it was off by 264 K (51%; +264 K), or 135 K (26%; +84 K) with graphite, against 66 K. Those figures count as 650 °C the 2 that didn't grow below that, and the 7 that didn't decompose (1 with graphite).", "Against the tabulated enthalpies of 26 whole reactions of 12 precursors (halides, carbonyls and RuO₄), for each molecule of precursor, the mean absolute error was 1.57 eV (47% of the mean size) in rev-vdW-DF2, 1.59 (47%) in r²SCAN+rVV10, 1.94 (57%) in optB88-vdW and 1.76 (52%) in RPBE. Every one was too far uphill in every method, so the methods' spread doesn't show this error. VASP repeated three of them in all but RPBE, and was a further 0.05 to 0.36 eV uphill (2% to 13% of the error). In rev-vdW-DF2, 93 differences between them of over 0.3 eV (5.1 on average) were 15% off, and 95% had the right sign. So rev-vdW-DF2 missed our pass mark (0.5 eV and 15%). For 3 that burn two precursors' ligands, the mean absolute error was 5.53 eV (8.9% of the mean size) in rev-vdW-DF2, 4.46 (7.1%) in r²SCAN+rVV10, 5.67 (9.1%) in optB88-vdW and 4.88 (7.8%) in RPBE. So rev-vdW-DF2 missed our pass mark (the same).", "Against 15 barriers of small molecules on Ru, Rh, Ir and NiAl, derived from measurements (three are those of functionals that match molecular beams, one of them RPBE), the mean absolute error was 0.41 eV (46% of the mean size) in rev-vdW-DF2, 0.50 (55%) in r²SCAN+rVV10, 0.35 (39%) in optB88-vdW and 0.16 (18%) in RPBE. On average rev-vdW-DF2 put the 7 from the gas 0.56 eV (77%) too low, the 5 splittings on the surface 0.29 eV (31%) too low and the 3 recombinations 0.28 eV (22%) too high. In rev-vdW-DF2, 29 differences between them of over 0.2 eV (0.87 on average) were 58% off, and 86% had the right sign. So rev-vdW-DF2 missed our pass mark (0.2 eV and 25%, with differences under 50% off and 85% right in sign). RPBE met it. Trends between faces are barely tested. No measured case had a halogen, a precursor or a large ligand, or was on Mo or a silicide.", "Against 9 binding energies of H, O and small molecules on Ru, Rh and Ir, derived from measurements, the mean absolute error was 0.33 eV (29% of the mean size) in rev-vdW-DF2, 0.49 (43%) in r²SCAN+rVV10, 0.33 (29%) in optB88-vdW and 0.29 (25%) in RPBE. In rev-vdW-DF2, all of them were too strong. RPBE's error is mostly that of NH₃ and two alkanes, which it binds too weakly or not at all. In rev-vdW-DF2, 7 differences between them of over 0.2 eV (0.61 on average) were 25% off, and 100% had the right sign. So rev-vdW-DF2 missed our pass mark (0.2 eV and 25%, with differences under 50% off and 85% right in sign). Trends between faces are barely tested. No measured case had a halogen, a precursor or a large ligand, or was on Mo or a compound."], "this_network": {"fragments": 74, "steps": {"with a saddle": 92, "with no saddle on their lowest proposed path": 5, "with an estimated top": 3, "dropped, since a fragment of theirs falls apart by itself": 3, "left out for want of a value": 1}, "layers": 13, "left_out": ["C2H5* → CH3* + CH2*"]}, "how_steps_are_given": "Each functional's list is the reaction energy and the barrier (electronic, in eV), and log10 of the rate constant per second at 200, 300 and 400 °C. All are for the bare face, and count from reactants that lie apart, so crowding changes them. A rate is the constant times each reactant's coverage, and a landing's is for one site at its dose's pressure. The bonds and the prefactor are rev-vdW-DF2's, and the prefactor goes with the electronic barrier at 300 °C. The lists of fastest steps rank only scissions, chosen transfers and desorption, and not additions or most other reverse steps, which may be faster.", "cycle": {"simulation": "rev-vdW-DF2's at 400 °C", "outcome": "no growth of Ir, with solid Si favoured", "route": "A closed route for one unit of film, which doesn't run at any useful rate. It's pieced together from the commonest steps in any of that simulation's cycles, with a preference for taking up a co-reactant and for ordinary by-products.", "net": {"reaction": "Ir(acac)3(g) + 3/2 SiH4(g) → Ir(s) + 3/2 SiH3OC(CH3)(CHC(CH3)(O))(g) + 3 C2H4(g) + 3/2 CO2(g)", "electronic energy, and free energy at 200, 300 and 400 °C with each gas at 1 bar, in eV": {"rev-vdW-DF2": [0.48, -2.55, -3.15, -3.74], "r²SCAN+rVV10": [0.76, -2.26, -2.86, -3.45], "optB88-vdW": [-2.45, -3.05, -3.64], "RPBE": [-0.6, -3.63, -4.22, -4.82]}, "by_other_methods": {"about": "Enthalpy at 298 K, partly from measurement. The gases and the solid's free atoms are in each method, in Gaussians, with rev-vdW-DF2's vibrations. The atoms condense by their elements' measured enthalpies of sublimation (CRC Handbook, 2000), and a compound forms from its elements in rev-vdW-DF2. It has no spin–orbit coupling, whose lowering of a heavy atom would put deposition further downhill. No rate or simulation uses it. Against the tabulated enthalpies of 12 reductions of gaseous halides and oxides by H₂, the mean absolute error was 0.46 eV (20% of the mean size) in ωB97M-V, 0.55 (23%) in ωB97M(2) and 0.35 (15%) in CCSD(T). So ωB97M-V missed our pass mark (0.5 eV and 15%). On the 26 reactions by which the slabs' methods were checked, the mean absolute error was 0.72 eV (21% of the mean size) in ωB97M-V, 0.85 (25%) in ωB97M(2) and 0.32 (9.4%) in CCSD(T). On the 3 that burn ligands, the mean absolute error was 1.68 eV (2.7% of the mean size) in ωB97M-V, 1.68 (2.7%) in ωB97M(2) and 0.32 (2.1%) in CCSD(T) (on the 1 that gave a value). No scored case had Rh or Ir.", "enthalpy_at_25_°C_eV": {"ωB97M-V": 0.18, "ωB97M(2)": 0.82}}}, "doses": [{"dose": "Ir(acac)3", "sum": "Ir(acac)3(g) + 3/2 Si* → Ir(s) + 3/2 SiH3OC(CH3)(CHC(CH3)(O))(g) + 3/2 C2H4(g) + 3/2 CO2(g) + 3 C*", "steps": [{"step": "Ir(acac)3(g) → Ir(acac)3*", "rev-vdW-DF2": [-3.12, 0.0, 3.6, 3.5, 3.5], "r²SCAN+rVV10": [-3.92, 0.0, 3.6, 3.5, 3.5], "optB88-vdW": [-3.13, 0.0, 3.6, 3.5, 3.5], "RPBE": [0.43, 0.43, -10.4, -9.6, -9.0]}, {"step": "Ir(acac)3* → Ir(CH3C(O)CHC(CH2)O)(acac)2* + H*", "rev-vdW-DF2": [-2.02, 0.67, 7.1, 8.1, 8.8], "r²SCAN+rVV10": [-2.46, 0.62, 7.6, 8.5, 9.2], "optB88-vdW": [-1.78, 0.75, 6.2, 7.4, 8.2], "RPBE": [-0.5, 0.72, 6.5, 7.7, 8.5], "bonds_at_the_saddle": "C–H 1.31 Å", "log10_prefactor": 14.0}, {"step": "Ir(CH3C(O)CHC(CH2)O)(acac)2* → Ir(acac)2* + CH3C(O)CHC(CH2)O*", "rev-vdW-DF2": [-0.87, 1.13, 4.4, 6.4, 7.7], "r²SCAN+rVV10": [-0.88, 1.3, 2.6, 4.9, 6.4], "optB88-vdW": [-0.75, 1.12, 4.5, 6.4, 7.7], "RPBE": [-1.02, 0.52, 10.9, 11.7, 12.2], "bonds_at_the_saddle": "Ir–O 2.79 Å", "log10_prefactor": 16.3}, {"step": "Ir(acac)2* → Ir(acac)* + acac*", "rev-vdW-DF2": [-0.37, 0.77, 4.5, 6.0, 7.0], "r²SCAN+rVV10": [-0.44, 0.76, 4.7, 6.1, 7.1], "optB88-vdW": [-0.29, 0.76, 4.7, 6.1, 7.1], "RPBE": [-0.34, 0.78, 4.5, 6.0, 7.0], "bonds_at_the_saddle": "Ir–O 2.44 Å", "log10_prefactor": 12.8}, {"step": "Ir(acac)* → Ir* + acac*", "note": "Its lowest proposed path had no saddle. Any further barrier is the height of a pose on that path over the lowest one.", "rev-vdW-DF2": [0.09, 0.81, 5.3, 6.9, 8.1], "r²SCAN+rVV10": [0.13, 0.9, 4.4, 6.2, 7.4], "optB88-vdW": [0.08, 0.72, 6.2, 7.7, 8.7], "RPBE": [0.0, 0.65, 7.0, 8.3, 9.3], "log10_prefactor": 14.1}, {"step": "CH3C(O)CHC(CH2)O* → CH2C(O)CHC(CH2)O* + H*", "times": "3/4", "rev-vdW-DF2": [-0.48, 0.58, 8.0, 8.9, 9.6], "r²SCAN+rVV10": [-0.62, 0.52, 8.6, 9.4, 10.0], "optB88-vdW": [-0.43, 0.65, 7.3, 8.4, 9.1], "RPBE": [-0.36, 0.66, 7.2, 8.2, 9.0], "bonds_at_the_saddle": "C–H 1.30 Å", "log10_prefactor": 14.1}, {"step": "CH2C(O)CHC(CH2)O* → CH2C(O)CHC(CH)O* + H*", "times": "3/4", "rev-vdW-DF2": [-0.07, 0.61, 7.9, 8.8, 9.5], "r²SCAN+rVV10": [-0.11, 0.63, 7.7, 8.7, 9.4], "optB88-vdW": [0.02, 0.7, 6.9, 8.0, 8.8], "RPBE": [-0.08, 0.6, 8.0, 8.9, 9.5], "bonds_at_the_saddle": "C–H 1.48 Å", "log10_prefactor": 14.2}, {"step": "CH2C(O)CHC(CH)O* → CHC(O)CHC(CH)O* + H*", "times": "3/4", "rev-vdW-DF2": [-0.12, 0.56, 8.4, 9.2, 9.8], "r²SCAN+rVV10": [-0.15, 0.59, 8.1, 9.0, 9.6], "optB88-vdW": [-0.04, 0.66, 7.4, 8.4, 9.1], "RPBE": [-0.14, 0.55, 8.6, 9.4, 9.9], "bonds_at_the_saddle": "C–H 1.48 Å", "log10_prefactor": 14.2}, {"step": "CHC(O)CHC(CH)O* → CHC(O)CC(CH)O* + H*", "times": "3/4", "note": "Its lowest proposed path had no saddle. Any further barrier is the height of a pose on that path over the lowest one.", "rev-vdW-DF2": [-0.39, 9.4, 10.3, 10.9], "r²SCAN+rVV10": [-0.35, 0.65, 8.4, 9.5, 10.3], "optB88-vdW": [-0.41, 0.55, 9.5, 10.4, 11.0], "RPBE": [-0.75, 0.19, 13.0, 13.1, 13.1], "log10_prefactor": 15.2}, {"step": "CHC(O)CC(CH)O* → CHC(O)CCO* + CH*", "times": "3/4", "rev-vdW-DF2": [-0.16, 0.84, 5.0, 6.5, 7.6], "r²SCAN+rVV10": [-0.24, 0.83, 5.1, 6.6, 7.6], "optB88-vdW": [-0.07, 0.82, 5.2, 6.7, 7.7], "RPBE": [-0.16, 0.84, 4.9, 6.5, 7.5], "bonds_at_the_saddle": "C–C 2.19 Å", "log10_prefactor": 13.9}, {"step": "CHC(O)CCO* → CHC(C)O* + CO*", "times": "3/4", "rev-vdW-DF2": [-0.79, 0.41, 9.1, 9.9, 10.4], "r²SCAN+rVV10": [-0.94, 0.37, 9.5, 10.2, 10.7], "optB88-vdW": [-0.84, 0.41, 9.2, 9.9, 10.4], "RPBE": [-0.95, 0.41, 9.1, 9.8, 10.4], "bonds_at_the_saddle": "C–C 1.88 Å", "log10_prefactor": 13.5}, {"step": "CHC(C)O* → CCO* + CH*", "times": "3/4", "rev-vdW-DF2": [-1.02, 0.78, 5.9, 7.3, 8.3], "r²SCAN+rVV10": [-1.13, 0.82, 5.5, 7.0, 8.0], "optB88-vdW": [-0.9, 0.75, 6.2, 7.6, 8.5], "RPBE": [-0.99, 0.79, 5.8, 7.2, 8.2], "bonds_at_the_saddle": "C–C 2.17 Å", "log10_prefactor": 14.2}, {"step": "CCO* → CO* + C*", "times": "3/4", "rev-vdW-DF2": [-0.96, 0.61, 6.7, 7.8, 8.5], "r²SCAN+rVV10": [-1.12, 0.61, 6.7, 7.8, 8.5], "optB88-vdW": [-0.95, 0.65, 6.3, 7.4, 8.2], "RPBE": [-1.0, 0.6, 6.8, 7.8, 8.5], "bonds_at_the_saddle": "C–C 1.79 Å", "log10_prefactor": 13.1}, {"step": "Ir* → Ir(s)", "reaction_energy_eV": {"rev-vdW-DF2": -0.85, "r²SCAN+rVV10": -0.91, "optB88-vdW": -0.74, "RPBE": -0.7}}, {"step": "acac* → CH3C(CH)O* + CH3CO*", "times": "3/4", "rev-vdW-DF2": [-0.74, 0.41, 9.0, 9.8, 10.3], "r²SCAN+rVV10": [-0.91, 0.4, 9.1, 9.8, 10.4], "optB88-vdW": [-0.71, 0.41, 9.0, 9.7, 10.3], "RPBE": [-0.7, 0.35, 9.7, 10.3, 10.8], "bonds_at_the_saddle": "C–C 1.95 Å", "log10_prefactor": 13.4}, {"step": "CH3C(CH)O* → CH3CCH* + O*", "times": "3/4", "rev-vdW-DF2": [-0.37, 0.93, 3.8, 5.5, 6.6], "r²SCAN+rVV10": [-0.31, 1.01, 2.9, 4.7, 6.0], "optB88-vdW": [-0.35, 0.95, 3.6, 5.3, 6.4], "RPBE": [-0.37, 0.98, 3.3, 5.0, 6.2], "bonds_at_the_saddle": "C–O 1.92 Å", "log10_prefactor": 13.6}, {"step": "CH3CCH* → CH2CCH* + H*", "times": "3/4", "rev-vdW-DF2": [-0.16, 0.63, 7.1, 8.1, 8.8], "r²SCAN+rVV10": [-0.28, 7.8, 8.7, 9.3], "optB88-vdW": [-0.09, 0.72, 6.2, 7.4, 8.2], "RPBE": [0.02, 0.78, 5.5, 6.8, 7.7], "bonds_at_the_saddle": "C–H 1.45 Å", "log10_prefactor": 13.7}, {"step": "CH2CCH* → CHCCH* + H*", "times": "3/4", "rev-vdW-DF2": [0.34, 1.22, 1.9, 3.9, 5.3], "r²SCAN+rVV10": [0.24, 1.21, 2.0, 4.0, 5.4], "optB88-vdW": [0.42, 1.32, 0.8, 3.0, 4.5], "RPBE": [0.43, 1.31, 1.0, 3.1, 4.7], "bonds_at_the_saddle": "C–H 1.34 Å", "log10_prefactor": 14.6}, {"step": "CH3CO* → CH3C* + O*", "times": "3/4", "rev-vdW-DF2": [-0.1, 0.56, 7.4, 8.4, 9.1], "r²SCAN+rVV10": [-0.14, 0.6, 7.0, 8.0, 8.8], "optB88-vdW": [-0.07, 0.53, 7.7, 8.7, 9.4], "RPBE": [-0.12, 0.56, 7.5, 8.5, 9.2], "bonds_at_the_saddle": "C–O 1.99 Å", "log10_prefactor": 13.3}, {"step": "CHCCH* → CHC* + CH*", "times": "3/4", "rev-vdW-DF2": [-0.79, 0.97, 3.1, 4.8, 6.1], "r²SCAN+rVV10": [-0.91, 1.0, 2.8, 4.5, 5.8], "optB88-vdW": [-0.72, 1.04, 2.4, 4.2, 5.5], "RPBE": [-0.77, 1.0, 2.7, 4.5, 5.8], "bonds_at_the_saddle": "C–C 1.75 Å", "log10_prefactor": 13.3}, {"step": "CH3C* → CH2C* + H*", "times": "3/4", "rev-vdW-DF2": [0.09, 0.8, 4.9, 6.2, 7.1], "r²SCAN+rVV10": [0.0, 0.78, 5.2, 6.5, 7.3], "optB88-vdW": [0.16, 0.87, 4.2, 5.6, 6.7], "RPBE": [0.24, 0.92, 3.7, 5.2, 6.2], "bonds_at_the_saddle": "C–H 1.53 Å", "log10_prefactor": 13.3}, {"step": "CH2C* → CHC* + H*", "times": "3/4", "rev-vdW-DF2": [-0.34, 0.41, 9.7, 10.2, 10.6], "r²SCAN+rVV10": [-0.43, 0.37, 10.1, 10.6, 10.9], "optB88-vdW": [-0.3, 0.44, 9.3, 9.9, 10.4], "RPBE": [-0.23, 0.5, 8.7, 9.5, 10.0], "bonds_at_the_saddle": "C–H 1.44 Å", "log10_prefactor": 13.8}, {"step": "CO* + O* → CO2*", "times": "3/2", "rev-vdW-DF2": [0.86, 0.95, 2.3, 4.0, 5.2], "r²SCAN+rVV10": [0.84, 1.04, 1.4, 3.3, 4.6], "optB88-vdW": [0.95, 1.0, 1.4, 3.2, 4.5], "RPBE": [1.14, 1.14, -0.6, 1.6, 3.1], "bonds_at_the_saddle": "C–O 1.71 Å", "log10_prefactor": 12.4}, {"step": "CO2* → CO2(g)", "times": "3/2", "rev-vdW-DF2": [0.3, 0.3, 13.0, 13.1, 13.1], "r²SCAN+rVV10": [0.59, 0.59, 10.5, 11.6, 12.3], "optB88-vdW": [0.24, 0.24, 13.0, 13.1, 13.1], "RPBE": [-0.64, 0.0, 13.0, 13.1, 13.1], "log10_prefactor": 15.7}, {"step": "CH* → C* + H*", "times": "9/4", "rev-vdW-DF2": [0.09, 1.03, 3.5, 5.2, 6.5], "r²SCAN+rVV10": [0.01, 1.06, 3.3, 5.0, 6.3], "optB88-vdW": [0.13, 1.09, 2.9, 4.8, 6.1], "RPBE": [0.14, 1.08, 3.0, 4.8, 6.1], "bonds_at_the_saddle": "C–H 1.46 Å", "log10_prefactor": 14.3}, {"step": "CH3C(O)CHC(CH2)O* + H* → acac*", "times": "1/4", "rev-vdW-DF2": [0.56, 1.08, 1.7, 3.7, 5.1], "r²SCAN+rVV10": [0.78, 1.16, 0.8, 3.0, 4.5], "optB88-vdW": [0.48, 1.09, 1.5, 3.6, 5.0], "RPBE": [0.16, 1.03, 2.1, 4.1, 5.4], "bonds_at_the_saddle": "C–H 1.34 Å", "log10_prefactor": 13.2}, {"step": "CHC* + H* → C2H2*", "times": "3/2", "rev-vdW-DF2": [-0.21, 0.73, 5.1, 6.5, 7.4], "r²SCAN+rVV10": [-0.11, 0.81, 4.2, 5.8, 6.8], "optB88-vdW": [-0.27, 0.73, 5.1, 6.5, 7.4], "RPBE": [-0.26, 0.72, 5.2, 6.6, 7.5], "bonds_at_the_saddle": "C–H 1.47 Å", "log10_prefactor": 12.9}, {"step": "C2H2* + H* → CH2CH*", "times": "3/2", "rev-vdW-DF2": [0.76, 1.03, 2.0, 4.0, 5.3], "r²SCAN+rVV10": [0.83, 1.05, 1.8, 3.8, 5.2], "optB88-vdW": [0.77, 1.04, 2.0, 3.9, 5.3], "RPBE": [0.74, 1.0, 2.4, 4.3, 5.6], "bonds_at_the_saddle": "C–H 1.44 Å", "log10_prefactor": 13.1}, {"step": "CH2CH* + H* → C2H4*", "times": "3/2", "rev-vdW-DF2": [0.41, 0.69, 5.0, 6.4, 7.4], "r²SCAN+rVV10": [0.75, 4.4, 5.9, 6.9], "optB88-vdW": [0.24, 0.69, 5.1, 6.5, 7.4], "RPBE": [0.2, 0.67, 5.2, 6.6, 7.5], "bonds_at_the_saddle": "C–H 1.47 Å", "log10_prefactor": 12.5}, {"step": "C2H4* → C2H4(g)", "times": "3/2", "rev-vdW-DF2": [1.68, 1.68, -0.7, 2.3, 4.4], "r²SCAN+rVV10": [1.92, 1.92, -3.2, 0.2, 2.6], "optB88-vdW": [1.63, 1.63, -0.1, 2.8, 4.8], "RPBE": [0.92, 0.92, 7.4, 9.0, 10.1], "log10_prefactor": 17.1}, {"step": "Si* + H* → SiH*", "times": "3/2", "rev-vdW-DF2": [0.14, 0.94, 3.2, 4.9, 6.2], "r²SCAN+rVV10": [0.15, 1.01, 2.4, 4.3, 5.6], "optB88-vdW": [0.09, 0.91, 3.4, 5.1, 6.4], "RPBE": [0.04, 0.89, 3.7, 5.4, 6.6], "bonds_at_the_saddle": "Si–H 1.56 Å", "log10_prefactor": 13.2}, {"step": "acac* + SiH* + 2 H* → SiH3OC(CH3)(CHC(CH3)(O))*", "times": "3/2", "note": "Its top isn't a converged saddle, but is held where a learned potential's was. In DFT further bonds parted beyond its top. No minimum was found for SiH3*, whose pieces stand for it.", "rev-vdW-DF2": [3.76, 3.85, -28.7, -21.4, -16.3], "r²SCAN+rVV10": [4.31, 4.33, -33.8, -25.6, -19.8], "optB88-vdW": [3.41, 3.55, -25.5, -18.7, -14.0], "RPBE": [3.67, 3.92, -29.4, -22.0, -16.8], "log10_prefactor": 12.5}, {"step": "SiH3OC(CH3)(CHC(CH3)(O))* → SiH3OC(CH3)(CHC(CH3)(O))(g)", "times": "3/2", "rev-vdW-DF2": [2.09, 2.09, -2.5, 1.3, 4.0], "r²SCAN+rVV10": [2.53, 2.53, -7.3, -2.6, 0.6], "optB88-vdW": [2.08, 2.08, -2.5, 1.4, 4.0], "RPBE": [0.05, 0.05, 13.0, 13.1, 13.1], "log10_prefactor": 19.7}]}, {"dose": "SiH4", "sum": "3/2 SiH4(g) + 3 C* → 3/2 C2H4(g) + 3/2 Si*", "steps": [{"step": "SiH4(g) → SiH* + 3 H*", "times": "3/2", "note": "No minimum was found for SiH4*, whose pieces stand for it.", "rev-vdW-DF2": [-4.91, 0.0, 5.2, 5.1, 5.1], "r²SCAN+rVV10": [-5.67, 0.0, 5.2, 5.1, 5.1], "optB88-vdW": [-4.6, 0.0, 5.2, 5.1, 5.1], "RPBE": [-4.09, 0.0, 5.2, 5.1, 5.1]}, {"step": "SiH* → Si* + H*", "times": "3/2", "rev-vdW-DF2": [-0.14, 0.8, 5.0, 6.4, 7.5], "r²SCAN+rVV10": [-0.15, 0.86, 4.3, 5.9, 7.0], "optB88-vdW": [-0.09, 0.82, 4.8, 6.2, 7.3], "RPBE": [-0.04, 0.85, 4.4, 6.0, 7.1], "bonds_at_the_saddle": "Si–H 1.56 Å", "log10_prefactor": 13.5}, {"step": "2 C* → C2*", "times": "3/2", "rev-vdW-DF2": [1.23, 2.39, -12.5, -8.1, -4.9], "r²SCAN+rVV10": [1.4, 2.52, -14.0, -9.3, -5.9], "optB88-vdW": [1.07, 2.22, -10.7, -6.5, -3.6], "RPBE": [1.23, 2.37, -12.3, -7.9, -4.8], "bonds_at_the_saddle": "C–C 2.08 Å", "log10_prefactor": 12.9}, {"step": "C2* + H* → CHC*", "times": "3/2", "rev-vdW-DF2": [-0.73, 0.61, 6.5, 7.7, 8.5], "r²SCAN+rVV10": [-0.7, 0.67, 5.8, 7.1, 8.0], "optB88-vdW": [-0.73, 0.62, 6.4, 7.6, 8.4], "RPBE": [-0.8, 0.6, 6.6, 7.7, 8.5], "bonds_at_the_saddle": "C–H 1.58 Å", "log10_prefactor": 13.0}, {"step": "CHC* + H* → C2H2*", "times": "3/2", "values": "as above"}, {"step": "C2H2* + H* → CH2CH*", "times": "3/2", "values": "as above"}, {"step": "CH2CH* + H* → C2H4*", "times": "3/2", "values": "as above"}, {"step": "C2H4* → C2H4(g)", "times": "3/2", "values": "as above"}]}]}, "competing_reactions": {"fastest_steps_of_each_reactant_and_ligand": {"Ir(acac)3*": [{"step": "Ir(acac)3* → Ir(CH3C(O)CHC(CH2)O)(acac)2* + H*", "values": "as above"}, {"step": "Ir(acac)3* → Ir(acac)2* + acac*", "note": "Its top is the highest of several saddles.", "rev-vdW-DF2": [-2.32, -4.4, -1.4, 0.7], "r²SCAN+rVV10": [-2.56, 1.71, -5.0, -1.9, 0.3], "optB88-vdW": [-2.05, 1.65, -4.3, -1.3, 0.8], "RPBE": [-1.36, 1.84, -6.3, -3.0, -0.6], "bonds_at_the_saddle": "Ir–O 2.07 Å", "log10_prefactor": 13.1}, {"step": "Ir(acac)3* → Ir(acac)3(g)", "rev-vdW-DF2": [3.12, 3.12, -10.8, -5.0, -1.0], "r²SCAN+rVV10": [3.92, 3.92, -19.4, -12.1, -7.0], "optB88-vdW": [3.13, 3.13, -11.0, -5.2, -1.1], "RPBE": [-0.43, 0.0, 13.0, 13.1, 13.1], "log10_prefactor": 22.4}], "acac*": [{"step": "acac* → CH3C(CH)O* + CH3CO*", "values": "as above"}, {"step": "acac* → CH3C(O)CHC(CH2)O* + H*", "rev-vdW-DF2": [-0.56, 0.52, 7.8, 8.6, 9.1], "r²SCAN+rVV10": [-0.78, 0.38, 9.3, 9.8, 10.2], "optB88-vdW": [-0.48, 0.62, 6.8, 7.7, 8.4], "RPBE": [-0.16, 0.88, 4.0, 5.4, 6.4], "bonds_at_the_saddle": "C–H 1.34 Å", "log10_prefactor": 13.1}]}, "the_precursor_alone": {"about": "One dose and purge of the precursor on the clean face at 400 °C, in rev-vdW-DF2's simulation.", "gases_given_off_less_taken_up_per_nm2": {"H2(g)": 5.7, "CO(g)": 2.4, "H2O(g)": 0.9, "Ir(acac)3(g)": -0.62, "CO2(g)": 0.23}, "left_on_each_nm2": {"C*": 6.7}, "one_of_its_routes": "Ir(acac)3(g) → Ir(s) + 4 CO(g) + 17/2 H2(g) + 2 H2O(g) + 11 C*", "steps": [{"step": "Ir(acac)3(g) → Ir(acac)3*", "values": "as above"}, {"step": "Ir(acac)3* → Ir(CH3C(O)CHC(CH2)O)(acac)2* + H*", "values": "as above"}, {"step": "Ir(CH3C(O)CHC(CH2)O)(acac)2* → Ir(acac)2* + CH3C(O)CHC(CH2)O*", "values": "as above"}, {"step": "Ir(acac)2* → Ir(acac)* + acac*", "values": "as above"}, {"step": "Ir(acac)* → Ir(CH3C(O)CHC(CH2)O)* + H*", "rev-vdW-DF2": [-0.5, 0.59, 7.9, 8.8, 9.4], "r²SCAN+rVV10": [-0.65, 8.1, 9.0, 9.5], "optB88-vdW": [-0.48, 0.68, 7.0, 8.0, 8.7], "RPBE": [-0.4, 0.7, 6.7, 7.8, 8.6], "bonds_at_the_saddle": "C–H 1.44 Å", "log10_prefactor": 14.0}, {"step": "Ir(CH3C(O)CHC(CH2)O)* → Ir* + CH3C(O)CHC(CH2)O*", "rev-vdW-DF2": [0.03, 0.71, 5.3, 6.6, 7.5], "r²SCAN+rVV10": [0.0, 0.73, 5.0, 6.3, 7.3], "optB88-vdW": [0.08, 0.69, 5.4, 6.7, 7.6], "RPBE": [0.24, 0.73, 5.0, 6.3, 7.3], "bonds_at_the_saddle": "Ir–O 3.24 Å", "log10_prefactor": 12.8}, {"step": "CH3C(O)CHC(CH2)O* → CH2C(O)CHC(CH2)O* + H*", "times": "2", "values": "as above"}, {"step": "CH2C(O)CHC(CH2)O* → CH2C(O)CHC(CH)O* + H*", "times": "2", "values": "as above"}, {"step": "acac* → CH3C(CH)O* + CH3CO*", "values": "as above"}, {"step": "CH2C(O)CHC(CH)O* → CHC(O)CHC(CH)O* + H*", "times": "2", "values": "as above"}, {"step": "CHC(O)CHC(CH)O* → CHC(O)CC(CH)O* + H*", "times": "2", "values": "as above"}, {"step": "CHC(O)CC(CH)O* → CHC(O)CCO* + CH*", "times": "2", "values": "as above"}, {"step": "CHC(O)CCO* → CHC(C)O* + CO*", "times": "2", "values": "as above"}, {"step": "CH3C(CH)O* → CH3CCH* + O*", "values": "as above"}, {"step": "CHC(C)O* → CCO* + CH*", "times": "2", "values": "as above"}, {"step": "CH3CCH* → CH2CCH* + H*", "values": "as above"}, {"step": "CH2CCH* → CHCCH* + H*", "values": "as above"}, {"step": "CH3CO* → CH3C* + O*", "values": "as above"}, {"step": "CHCCH* → CHC* + CH*", "values": "as above"}, {"step": "CCO* → CO* + C*", "times": "2", "values": "as above"}, {"step": "CH3C* → CH2C* + H*", "values": "as above"}, {"step": "CH2C* → CHC* + H*", "values": "as above"}, {"step": "CHC* → CH* + C*", "times": "2", "rev-vdW-DF2": [-0.58, 1.35, -0.8, 1.6, 3.3], "r²SCAN+rVV10": [-0.71, 1.35, -0.9, 1.6, 3.3], "optB88-vdW": [-0.47, 1.4, -1.4, 1.1, 2.9], "RPBE": [-0.56, 1.35, -0.8, 1.6, 3.3], "bonds_at_the_saddle": "C–C 1.95 Å", "log10_prefactor": 13.5}, {"step": "CO* → CO(g)", "times": "4", "rev-vdW-DF2": [2.24, 2.24, -7.5, -3.5, -0.7], "r²SCAN+rVV10": [2.48, 2.48, -10.0, -5.6, -2.5], "optB88-vdW": [2.2, 2.2, -7.1, -3.2, -0.4], "RPBE": [1.87, 1.87, -3.6, -0.3, 2.0], "log10_prefactor": 16.2}, {"step": "CH* → C* + H*", "times": "7", "values": "as above"}, {"step": "2 H* → H2*, with no saddle by assumption", "times": "17/2", "note": "Many starts of H2* fell apart as they relaxed on the learned potential PET-MAD, so the simulation lets it split and rejoin with no saddle, beside any path that has one. DFT didn't test that.", "reaction_energy_eV": {"rev-vdW-DF2": 1.24, "r²SCAN+rVV10": 1.51, "optB88-vdW": 1.13, "RPBE": 1.04}}, {"step": "H2* → H2(g)", "times": "17/2", "rev-vdW-DF2": [0.05, 0.05, 11.7, 11.6, 11.6], "r²SCAN+rVV10": [0.07, 0.07, 11.5, 11.5, 11.4], "optB88-vdW": [0.06, 0.06, 11.5, 11.5, 11.5], "RPBE": [-0.03, 0.0, 12.6, 12.3, 12.2], "log10_prefactor": 12.1}, {"step": "Ir* → Ir(s)", "values": "as above"}, {"step": "H* + O* → OH*", "times": "4", "rev-vdW-DF2": [-0.02, 0.82, 5.0, 6.5, 7.5], "r²SCAN+rVV10": [-0.02, 0.93, 3.8, 5.5, 6.7], "optB88-vdW": [-0.04, 0.86, 4.6, 6.1, 7.2], "RPBE": [-0.07, 0.84, 4.8, 6.2, 7.3], "bonds_at_the_saddle": "O–H 1.40 Å", "log10_prefactor": 13.6}, {"step": "2 OH* → H2O* + O*", "times": "2", "rev-vdW-DF2": [0.47, 0.47, 9.8, 10.8, 11.4], "r²SCAN+rVV10": [0.59, 0.59, 8.5, 9.7, 10.6], "optB88-vdW": [0.47, 0.47, 9.8, 10.8, 11.3], "RPBE": [0.35, 0.35, 10.9, 11.2, 11.5], "bonds_at_the_saddle": "O–H 1.22 Å, H–O 1.22 Å", "log10_prefactor": 14.9}, {"step": "H2O* → H2O(g)", "times": "2", "rev-vdW-DF2": [0.56, 0.56, 9.5, 10.3, 10.9], "r²SCAN+rVV10": [0.72, 0.72, 7.8, 9.0, 9.7], "optB88-vdW": [0.56, 0.56, 9.5, 10.3, 10.9], "RPBE": [0.14, 0.14, 13.0, 13.1, 13.1], "log10_prefactor": 15.3}]}, "by_thermodynamics": {"about": "Each reactant's most favourable overall reaction by itself or with the film, whatever its rate, among the calculated solids and this network's gases, by rev-vdW-DF2's free energy at 300 °C.", "Ir(acac)3": {"reaction": "Ir(acac)3(g) → Ir(s) + 27/4 C(s) + 3 CO2(g) + 21/4 CH4(g)", "electronic energy, and free energy at 200, 300 and 400 °C with each gas at 1 bar, in eV": {"rev-vdW-DF2": [-4.68, -9.81, -10.78, -11.72], "r²SCAN+rVV10": [-4.52, -9.65, -10.61, -11.55], "optB88-vdW": [-4.56, -9.69, -10.65, -11.59], "RPBE": [-5.51, -10.64, -11.61, -12.55]}, "agreement": "The functionals agree on the sign at 300 °C, where they differ by up to 1.00 eV, or 9% of its mean size."}, "SiH4": {"reaction": "3 Ir(s) + SiH4(g) → Ir3Si(s) + 2 H2(g)", "electronic energy, and free energy at 200, 300 and 400 °C with each gas at 1 bar, in eV": {"rev-vdW-DF2": [-1.64, -2.15, -2.25, -2.35], "r²SCAN+rVV10": [-1.76, -2.28, -2.37, -2.47], "optB88-vdW": [-1.45, -1.97, -2.06, -2.16], "RPBE": [-1.46, -1.98, -2.08, -2.18]}, "agreement": "The functionals agree on the sign at 300 °C, where they differ by up to 0.31 eV, or 14% of its mean size."}}, "decomposition_in_the_gas": {"method": "Single points in Gaussian bases in our DFT code, on PBE0-D3(BJ) structures, for the single steps that a search with the learned potential OrbMol-v2 found likeliest. Saddles have transition-state theory's rates, and bonds that break without one a ceiling, from rejoining at every collision. The rates are for 10 Pa of the vapour in 100 Pa of N2, and are forward ones alone, so less is lost where the products rejoin. Surfaces, chains and routes of several steps aren't counted, and can be far faster. Against 5 measured rates of silanes' and aluminium alkyls' eliminations at high pressure, the rates were off by a mean factor of 18.1 in ωB97M-V, 19.8 in PBE0-D3(BJ) and 86.0 in r²SCAN-D4. As free-energy barriers, in ωB97M-V, 8 differences between them of over 0.2 eV (0.68 on average) were 29% off, and 100% had the right sign. So ωB97M-V missed our pass mark (tenfold, with differences under 50% off and 85% right in sign). No transition metal's rate was checked, nor the slowing at low pressure. These rates aren't in the simulation.", "Ir(acac)3": {"fastest_at_400_°C": "Ir(acac)3 → Ir(acac)2 + acac", "log10 of a ceiling on the calculated channels' forward rate per second at 200, 300 and 400 °C": {"ωB97M-V": [-12.3, -6.2, -2.0], "PBE0-D3(BJ)": [-11.5, -5.6, -1.4], "r²SCAN-D4": [-12.6, -6.5, -2.2], "ωB97M(2)": [-14.3, -7.9, -3.4]}}, "SiH4": {"fastest_at_400_°C": "SiH4 → SiH2 + H2", "doubts": ["This molecule is one of the check's. At 837 °C and high pressure, ωB97M-V's rate for single molecules is 7.4 times too slow."], "log10 of the calculated channels' forward rate per second at 200, 300 and 400 °C": {"ωB97M-V": [-13.9, -9.4, -6.3], "PBE0-D3(BJ)": [-14.8, -10.2, -6.9], "r²SCAN-D4": [-15.2, -10.5, -7.2], "ωB97M(2)": [-14.9, -10.2, -7.0], "CCSD(T)": [-14.4, -9.8, -6.7]}}}}, "simulated_growth": {"about": "Simulated every 25 °C. Growth is the metal's atoms a nm² in the last cycle, and counts from 0.15. It's unlimited, as in chemical vapour deposition, if it's over 30 or if a dose of the precursor by itself still deposits over a quarter as much after 200 to 1,900 s of it, on the shared steps, which lack any traps or routes that this cycle's add. That deposit may then still be changing, by tenfold or more. What one reactant deposits otherwise is named at about that share, and etching is a net loss of the metal. Such rates assume an endless supply of gas. Self-limited growth needn't be saturated, since the cycle may clear the residues that stop a reactant by itself. A window is where growth is self-limited, the metal's share of the deposit is within 9 at.% of the film's, the precursor doesn't go on depositing with its residues, and no foreign solid is named. One is named only if it's favoured at the end of every dose (in unlimited growth, of the precursor's), among the elements and the incomplete set of compounds, nearly all binary, that were calculated. The face also has to hold over one atom a nm² of each of its foreign elements, even if only in whole ligands, so a solid may be favoured within a window too. Of several, the one that gains most for each of its atoms is named, though another may be more stable. All four functionals put every checked deposition from a halide, a carbonyl or RuO4 too far uphill, by about half of its enthalpy's mean size, so a lack of growth, or etching, may be false even where they agree.", "doubt": "The precursor's carbon has no sink in the model's main runs, so any that stays shuts the face, and limits the growth by assumption. A lack of deposition by the precursor alone, or a window's upper end, is therefore no sign that it's stable. In the other limit, if its carbon can also become graphite with no barrier, which may be too easy, the precursor alone first goes on depositing at 250 °C in rev-vdW-DF2. Only bare C atoms and chains become graphite, so any other fragments can jam the face, and delay that by over 100 K. Near or below the simulated amounts of C*, DFT's layers rebuild the face or react, so their saturation is unsure, and a real face may go on reacting.", "rev-vdW-DF2": {"outcomes": {"50 °C": "no growth of Ir, with solid SiO2 favoured", "75 to 650 °C": "no growth of Ir, with solid Si favoured"}, "°C": [100, 150, 200, 250, 300, 350, 400], "Ir in a cycle": [0, 0, 0, 0, 0, 0, 0], "Ir from the precursor alone, with no sink for its carbon": [0, 0, 0, 0, 0, 0, 0], "Ir from the precursor alone, if its residues can form solids, and its carbon graphite, with no barrier": [0, 0.019, 0.036, 0.3, 3.0, 23, 130], "C left in broken ligands by its first dose": [10, 10, 8.9, 7.7, 6.7, 6.7, 6.7], "at_400_°C_where_the_cycles_give_no_growth": {"left_on_each_nm2": {"Si*": 18, "C*": 6.8}, "most_limiting_step": "The face is still slowly filling with C, of which the doses remove less than they bring."}}, "r²SCAN+rVV10": {"outcomes": {"50 to 125 °C": "no growth of Ir, with solid SiO2 favoured", "150 to 650 °C": "no growth of Ir, with solid Si favoured"}, "°C": [100, 150, 200, 250, 300, 350, 400], "Ir in a cycle": [0, 0, 0, 0, 0, 0, 0], "Ir from the precursor alone, with no sink for its carbon": [0, 0, 0, 0, 0, 0, 0], "Ir from the precursor alone, if its residues can form solids, and its carbon graphite, with no barrier": [0, 0.007, 0.0057, 0.055, 0.98, 8.8, 57], "C left in broken ligands by its first dose": [8.5, 9.4, 9.3, 8.4, 7.3, 6.8, 6.8], "at_400_°C_where_the_cycles_give_no_growth": {"left_on_each_nm2": {"Si*": 18, "C*": 6.8}, "most_limiting_step": "The face is still slowly filling with C, of which the doses remove less than they bring."}}, "optB88-vdW": {"outcomes": {"50 °C": "no growth of Ir, with solid SiO2 favoured", "75 to 650 °C": "no growth of Ir, with solid Si favoured"}, "°C": [100, 150, 200, 250, 300, 350, 400], "Ir in a cycle": [0, 0, 0, 0, 0, 0, 0], "Ir from the precursor alone, with no sink for its carbon": [0, 0, 0, 0, 0, 0, 0], "Ir from the precursor alone, if its residues can form solids, and its carbon graphite, with no barrier": [0, 0, 0.034, 0.55, 8.8, 110, 880], "C left in broken ligands by its first dose": [11, 11, 9.3, 7.7, 7.0, 6.8, 6.7], "at_400_°C_where_the_cycles_give_no_growth": {"left_on_each_nm2": {"Si*": 18, "C*": 6.8}, "most_limiting_step": "The face is still slowly filling with C, of which the doses remove less than they bring."}}, "RPBE": {"outcomes": {"50 to 650 °C": "no growth of Ir, with solid Si favoured"}, "°C": [100, 150, 200, 250, 300, 350, 400], "Ir in a cycle": [0, 0, 0, 0, 0, 0, 0], "Ir from the precursor alone, with no sink for its carbon": [0, 0, 0, 0, 0, 0, 0], "Ir from the precursor alone, if its residues can form solids, and its carbon graphite, with no barrier": [0, 0, 0, 0, 0, 0, 0], "C left in broken ligands by its first dose": [0, 0, 0, 0, 0, 0, 0], "at_400_°C_where_the_cycles_give_no_growth": {"left_on_each_nm2": {"Si*": 17}}}, "rev-vdW-DF2, if every adsorbate crowds every other": {"50 to 100 °C": "no growth of Ir, with solid SiO2 favoured", "125 to 175 °C": "no growth of Ir, with solid C favoured", "200 to 500 °C": "no growth of Ir, with solid IrSi favoured", "525 to 550 °C": "no growth of Ir, with solid Ir4Si5 favoured", "575 to 600 °C": "no growth of Ir, with solid IrSi favoured", "625 °C": "no growth of Ir, with solid Ir3Si4 favoured", "650 °C": "no growth of Ir, with solid Ir4Si5 favoured"}}, "one_simulated_cycle": {"about": "Cycle 100 of rev-vdW-DF2's simulation at 400 °C, on each nm². Only the largest amounts are given.", "doses": [{"dose": "Ir(acac)3", "gases_given_off_less_taken_up": {}, "left_after_its_purge": {"Si*": 18, "C*": 6.8}}, {"dose": "SiH4", "gases_given_off_less_taken_up": {}, "left_after_its_purge": {"Si*": 18, "C*": 6.8}}]}, "simulated_window_up_to_400_°C": {"rev-vdW-DF2": "none", "r²SCAN+rVV10": "none", "optB88-vdW": "none", "RPBE": "none", "agreement": "No functional has one.", "rev-vdW-DF2, if every adsorbate crowds every other": "none", "rev-vdW-DF2, if the steps whose tops weren't found have no barrier": "none"}}